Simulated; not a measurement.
{"formula": "MgZn2(AsO4)2", "space_group": "P2_1/c", "property": "point defect", "of": {"defect": "N on O's site", "site": ["O", "4e", 0.2132, 0.5668, 0.1357]}, "method": {"name": "HSE06 supercell at one k-point, with the atoms held where r²SCAN left them after a search in PBEsol, and corrected for its size", "program": "VASP 6.6.1, with our DFT code for the band gap and the permittivities, and pydefect 0.10.1 for the correction"}, "notes": ["Only the nearest neighbours are listed, so longer bonds may be left out.", "The remaining notes are on the crystal's structure and ground state.", "The gap in r²SCAN is typically 20 to 30% too narrow, by our tests."], "caution": "Some of these results are doubtful; see the notes after them.", "structure": {"cell": {"a": 5.296, "b": 8.401, "c": 8.871, "beta": 119.76}, "sites": [["Mg", "2a", 0, 0, 0], ["Zn", "4e", 0.0175, 0.1388, 0.6127], ["As", "4e", 0.3536, 0.6939, 0.3062], ["O", "4e", 0.1762, 0.6278, 0.7436], ["O", "4e", 0.2132, 0.5668, 0.1357], ["O", "4e", 0.2753, 0.6365, 0.4595], ["O", "4e", 0.2847, 0.1982, 0.1155]], "relaxed_in": "r²SCAN", "starting_structure": "a calculated one from the Materials Project"}, "values": {"host_band_gap_eV": 4.89, "stable_charges": [0, -1], "further_charges_may_be_stable": true, "transition_levels": [{"charges": "0/-1", "above_valence_band_eV": 2.77, "below_conduction_band_eV": 2.12}]}, "ground_state": {"method": "r²SCAN", "program": "our DFT code", "energy_above_hull_meV_per_atom": 0, "magnetic_order": "none"}, "notes_on_the_results": {"notes": ["Charges from +1 to −1 were calculated, in a supercell of 78 atoms whose images lie 9.9 Å apart. There, at one mean-value k-point, away from Γ, VASP relaxed eleven defect structures with PBEsol, and then, with r²SCAN, the best at each charge that the defect held. A relaxation stops, often at its first step in the second functional, once it is predicted to gain under 4 meV more in the first or 8 meV in the second, and that gain is counted. One that runs out of steps may have up to 50 meV left. The size correction (after Kumagai and Oba) uses a static permittivity of 6.4 to 8.3 by axis. Of three sites it is on the one that is lowest at a charge of −1, by 0.22 and 0.53 eV in PBEsol. Its other charges were started only there, and on another site its levels may differ. Of the four sites that O has, only three were calculated.", "VASP then ran HSE06 on three of the defect's structures and on the perfect cell, with the atoms held. Those are the states that were stable in r²SCAN or might become so, and the hybrid hasn't tested any other charge. The valence-band top is the perfect cell's highest level, moved by r²SCAN's step from its k-point to the true top, and the gap of 4.9 eV is HSE06's by our DFT code.", "The study in r²SCAN has these doubts. At a charge of +1, but for the move of the valence-band top to HSE06's, holes are bound hardly more deeply than in the perfect crystal, if at all, and may lie on the host. So that charge isn't counted. Whether a charge more positive than 0 is stable isn't known, since that turns on an energy that this method can't give. The hybrid ran only on its structures, so a level beside a charge of +1 isn't settled here either.", "As the Fermi level rises through the gap, the defect's charge goes from 0 to −1. (0/−1) lies 2.77 eV above the valence-band top and 2.12 eV below the conduction-band bottom. No positive state was found to be stable in the gap.", "Counting from the valence-band top, the study from r²SCAN's energies, in the same gap, has (+1/0) at 0.25 eV; (0/−1) at 2.80 eV. Not all of that study's levels are settled.", "At a charge of −1, it has 1 As at 1.70 Å and 2 Zn at 1.91 Å, where O had 1 As at 1.69 Å and 2 Zn at 1.97 to 2.01 Å. At a charge of 0, with one unpaired electron and 84% of the atoms' spin on one N, it has 1 As at 1.78 Å and 2 Zn at 1.97 Å, where O had 1 As at 1.69 Å and 2 Zn at 1.97 to 2.01 Å.", "HSE06 often makes so wide a gap too narrow, by a few tenths of an eV or, in the widest, by over 2 eV, so levels may lie further from one edge or both than is given, and one just inside the true gap may be missed."], "on_the_method": {"known_error": "Only two deep acceptors' levels were checked, which were 0.06 and 0.13 eV deeper than measured."}}, "run_times": {"this_property": ["Our DFT code, r²SCAN single point (26 atoms, 36 k-points): 28 s on 4 vCPUs (Intel Xeon).", "Our DFT code, HSE06 single point with band energies (26 atoms, 20 k-points, bands at 4 k-points): 2.4 min on 16 vCPUs (Intel Xeon).", "Our DFT code, r²SCAN single point with band energies (26 atoms, 60 k-points, bands at 4 k-points): 6 s on 16 vCPUs (AMD EPYC).", "Our DFT code, r²SCAN DFPT Γ-point phonons, permittivity and Born charges with their ground state (26 atoms, 36 k-points, further k-points of its own for the field's response): 1.9 min on 16 vCPUs (Intel Xeon).", "pydefect, finite-size charge corrections, 12 runs: 2 to 4 s each on 4 vCPUs (AMD EPYC), summing to 31 s.", "Its runs, timed or not, include those on the perfect crystal, and the semilocal search for the defect's structures."]}}